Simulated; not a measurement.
{"material": "amorphous Si₂N₂O", "defect": "W in place of Si", "method": "These results are calculated by density functional theory, in the hybrid HSE06 unless a key names another functional. The film is modelled by 6 periodic cells, with no surface, which were chosen from 32 for a low energy, a wide gap and few dangling bonds. First the learned potential PET-MAD-S 1.6 quenched 1 from the melt at about 60 K/ps, with springs to keep hot anions from pairing; learned NEP potentials quenched 5 from the melt at about 4 K/ps and a chosen density, with springs against gas molecules, and the learned PET-MAD-S 1.6 annealed those. r²SCAN then aged each by keeping whichever of over 100 local disturbances lowered it, and r²SCAN+rVV10 relaxed it to zero stress. Plain r²SCAN then relaxed its atoms once more. Each site is a random Si atom of a cell. The film only relaxes about the defect, and isn't melted or annealed with it, so an impurity that was there during growth may be bonded otherwise. Our plane-wave PAW DFT code relaxed each charge at fixed volume and spin, first in r²SCAN (500 eV) from distorted starts and from the neighbouring charges' structures, and then in HSE06 (450 eV) from the best of those, at the k-point (¼, ¼, ¼), with Γ too for the band edges. Spin–orbit coupling and zero-point motion are left out. Charged cells have Kumagai and Oba's correction, and vertical levels that of Gake et al., both in our own code, with the film's dielectric constants from perturbation theory in r²SCAN, at Γ in one to three of its cells.", "known_error": "In our tests, mostly on vacancies, H and main-group guests in oxides and nitrides, a site's thermodynamic level in HSE06 moved by 0.05 eV in VASP at the same structures (root mean square), by 0.2 in a cell four times as large, and by 0.2 with 60% more starts, which moved a mean of six sites by 0.1. Most hardly moved, and a few by 1 eV or more. Those starts moved HSE06's vertical levels by 0.4 eV, and formation energies in both HSE06 and r²SCAN by 0.2, apart from two sites in Si₃N₄. Where we compared them, HSE06's gaps of such cells lay from about 1.5 eV under measured ones (SiO₂ and AlN) to about 1 over (Nb₂O₅), so whether a level near an edge is in a real film's gap isn't settled.", "check_against_measurements": "We found no measured level of an identified defect in an amorphous nitride. In HSE06, eleven vertical levels in amorphous oxides were 0.9 eV from measured absorption, photoemission and detrapping energies (root mean square), which misses our bar of 0.6, though an absorption also has the attraction that these leave out. The error in a change was 1.2 eV, against 2.1 for predicting none. HSE06's thermodynamic levels in two silicate glasses failed against redox potentials in melts: under 80% of pairs were in order, and changes were worse than predicting none. A melt compensates each charge and these cells don't, and the errors follow the defect's charge, by about 1 eV for each unit.", "definitions": "A level is the Fermi level at which two relaxed charges are equal in energy, whatever barrier lies between them. A vertical level keeps the atoms of its first charge, and has no attraction between electron and hole. Each method's edges are its own highest filled and lowest empty levels of the same cell with nothing added. They can be tail states, and they and the film's own traps can lie on the miscoordinated atoms that a fast quench leaves. U is the level at which a charge gains an electron less that at which it loses one. It is given only at sites where every carrier is on or beside the defect, and the spin on the W changes in both steps with no bond between anions made or broken, so its mean needn't be the difference of the mean levels. A carrier counts as spread if under about half of it lies in a sphere of 15 atoms' volume. So small a cell can't hold a shallow, hydrogen-like state. A state with no unpaired electron is spin-restricted. Each method has its own state of each charge, which is the lowest that it found, except that one with a spread carrier has to be 0.7 eV lower to count, and one with a carrier trapped elsewhere 0.5 eV. Charges that weren't tried can be lower, as the film itself can trap further carriers. A bond is any contact within 0.45 Å of the covalent radii's sum that no third atom bridges at over 80°. Formation energies have the Fermi level at the method's own valence edge, and exchange atoms with bcc W and Si. They leave out what the glass itself gained, where undoing the defect shows a gain. If the W held all the change, its formal valence would be the charge plus 4. An atom's spin or share is that in its Voronoi cell.", "charges_tried": ["+2", "+1", "0", "−1"], "site": "5 of 6", "place_angstrom": [6.92, 2.29, 3.3], "bonds_of_the_Si_that_was_there_in_r2scan": "N at 1.72, N at 1.75, N at 1.75, N at 1.77 Å", "the_host_cells_atoms_by_number_of_bonds_in_r2scan": {"N": {"2": 1, "3": 41, "4": 2}, "O": {"2": 22}, "Si": {"4": 43, "5": 1}}, "structure_before_relaxing_made_from_the_r2scan_host": {"lattice_angstrom": [[11.337, 0.254, -0.166], [0.25, 10.984, -0.148], [-0.163, -0.148, 10.613]], "positions_angstrom": {"N1": [8.77, 9.13, 2.86], "N2": [8.17, 6.69, 4.06], "N3": [2.21, 6.44, 2.21], "N4": [10.74, 3.15, 1.56], "N5": [10.92, 9.67, 0.27], "N6": [0.51, 2.91, 10.1], "N7": [9.17, 7.46, 9.51], "N8": [11.46, 5.09, 3.51], "N9": [9.17, 4.62, 10.14], "N10": [5.64, 9.97, 2.73], "N11": [2.77, 4.83, 10.33], "N12": [8.68, 7.69, 6.68], "N13": [3.48, 1.18, 2.65], "N14": [6.34, 8.63, 5.38], "N15": [10.79, 10.63, 2.88], "N16": [7.32, 0.22, 6.13], "N17": [9.13, 4.55, 5.44], "N18": [8.39, 0.29, 0.86], "N19": [7.36, 4.24, 8.06], "N20": [2.13, 9.41, 2.17], "N21": [6.39, 2.25, 1.66], "N22": [6.63, 4.73, 0.22], "N23": [3.69, 10.61, 0.24], "N24": [2.83, 3.4, 8.26], "N25": [6.66, 5.74, 5.85], "N26": [4.66, 9.15, 8.93], "N27": [-0.02, 8.02, 7.86], "N28": [7.24, 9.33, 8.19], "N29": [7.6, 2.59, 5.81], "N30": [10.2, 1.32, 5.37], "N31": [10.31, 1.21, 9.96], "N32": [4.44, 4.2, 2.03], "N33": [9.78, 2.94, 7.61], "N34": [3.45, 2.3, 0.21], "N35": [5.73, 0.41, 10.11], "N36": [-0.3, 5.66, 1.09], "N37": [4.19, 8.08, 0.94], "N38": [4.15, 10.43, 4.59], "N39": [1.0, 0.55, 1.45], "N40": [5.65, 1.64, 4.31], "N41": [7.08, 4.03, 3.27], "N42": [8.21, 1.09, 3.54], "N43": [3.41, 0.74, 8.56], "N44": [2.04, 3.66, 2.07], "O45": [8.64, 6.83, 1.38], "O46": [0.62, 1.98, 3.82], "O47": [2.84, 9.79, 6.75], "O48": [6.75, 6.8, 8.35], "O49": [4.02, 7.91, 3.65], "O50": [6.67, 9.06, 0.22], "O51": [5.06, 2.29, 6.97], "O52": [0.52, 1.46, 7.72], "O53": [2.27, 8.54, 9.3], "O54": [2.73, 1.44, 6.12], "O55": [5.36, 10.58, 6.89], "O56": [0.43, 7.13, 10.02], "O57": [11.25, 7.84, 2.88], "O58": [0.29, 3.57, 5.98], "O59": [11.05, 6.5, 5.73], "O60": [10.46, 8.98, 5.14], "O61": [1.41, 10.69, 4.75], "O62": [4.72, 5.31, 7.98], "O63": [9.66, 9.9, 8.8], "O64": [2.25, 6.2, 8.05], "O65": [7.69, 2.3, 9.94], "O66": [6.42, 7.59, 2.35], "Si67": [3.5, 2.73, 1.89], "Si68": [10.39, 7.86, 6.36], "Si69": [8.01, 7.57, 2.63], "Si70": [0.58, 3.35, 2.93], "Si71": [7.11, 1.43, 0.35], "Si72": [10.76, 5.04, 5.11], "Si73": [2.3, 3.22, 9.9], "Si74": [8.93, 10.81, 2.35], "Si75": [6.29, 5.47, 7.53], "Si76": [9.74, 10.73, 10.17], "Si77": [7.59, 3.95, 9.79], "Si78": [2.58, -0.01, 1.77], "Si79": [4.69, 0.44, 3.59], "Si80": [3.08, 7.94, 2.29], "Si81": [6.16, 4.05, 1.64], "Si82": [10.33, 8.99, 3.55], "Si83": [6.17, 1.63, 5.98], "Si84": [8.44, 3.68, 6.85], "Si85": [0.15, 1.75, 0.7], "Si86": [1.32, 7.36, 8.69], "Si87": [10.75, 4.36, 0.34], "Si88": [8.49, 1.17, 5.27], "Si89": [0.49, 6.15, 2.53], "Si90": [9.52, 6.41, 0.11], "Si91": [6.78, 9.85, 6.6], "Si92": [10.94, 2.48, 6.42], "Si93": [6.19, 9.74, 9.46], "Si94": [2.82, 10.85, 5.51], "Si95": [10.83, 2.22, 8.73], "Si96": [7.42, 7.27, 5.51], "Si97": [4.01, 0.77, 10.15], "Si98": [7.69, 5.04, 4.53], "Si99": [-0.05, 0.58, 4.32], "Si100": [3.54, 8.89, 10.19], "Si101": [3.5, 2.04, 7.45], "Si102": [8.02, 7.8, 8.29], "Si103": [5.09, 9.05, 4.19], "Si104": [0.59, 9.96, 1.65], "Si105": [10.56, 8.5, 9.36], "Si106": [3.0, 5.06, 1.48], "Si107": [4.04, 10.19, 7.76], "Si108": [3.27, 5.05, 8.63], "Si109": [5.71, 8.76, 1.49], "W110": [6.92, 2.29, 3.3]}}, "gap_in_hse06_ev": 4.71, "gap_in_r2scan_ev": 3.81, "levels": [{"charges": "+2/+1", "above_valence_edge_in_hse06_ev": 0.59, "below_conduction_edge_in_hse06_ev": 4.12, "above_valence_edge_in_r2scan_ev": 0.16}, {"charges": "+1/0", "above_valence_edge_in_hse06_ev": 1.65, "below_conduction_edge_in_hse06_ev": 3.06, "above_valence_edge_in_r2scan_ev": 1.15}, {"charges": "0/−1", "above_valence_edge_in_hse06_ev": 3.42, "below_conduction_edge_in_hse06_ev": 1.29, "above_valence_edge_in_r2scan_ev": 2.68}], "vertical_levels": [{"from_charge": "+2", "to_charge": "+1", "above_valence_edge_in_hse06_ev": 1.58, "below_conduction_edge_in_hse06_ev": 3.14}, {"from_charge": "+1", "to_charge": "+2", "above_valence_edge_in_hse06_ev": -0.23, "below_conduction_edge_in_hse06_ev": 4.94, "notes_on_hse06": ["Here it lies within the valence band."]}, {"from_charge": "+1", "to_charge": "0", "above_valence_edge_in_hse06_ev": 2.39, "below_conduction_edge_in_hse06_ev": 2.32}, {"from_charge": "0", "to_charge": "+1", "above_valence_edge_in_hse06_ev": 0.91, "below_conduction_edge_in_hse06_ev": 3.8}, {"from_charge": "0", "to_charge": "−1", "above_valence_edge_in_hse06_ev": 4.23, "below_conduction_edge_in_hse06_ev": 0.48}, {"from_charge": "−1", "to_charge": "0", "above_valence_edge_in_hse06_ev": 1.57, "below_conduction_edge_in_hse06_ev": 3.14}], "u_by_charge_in_hse06_ev": {"+1": 1.06, "0": 1.77}, "states_in_hse06": [{"charge": "+2", "unpaired_electrons": 0, "lowest_of_the_charges_tried_at_fermi_levels": "below 0.59 eV", "formation_energy_in_r2scan_ev": 2.32, "correction_included_in_hse06_ev": 1.43, "bonds_of_the_added_W": "N at 1.78, N at 1.89, N at 1.91, N at 1.94, N at 2.36 Å", "other_minima": [{"uncorrected_energy_over_this_in_hse06_ev": 0.8, "unpaired_electrons": 2, "carriers": "some trapped elsewhere in the film"}], "unpaired_electrons_tried_in_either_method": [0, 2], "starts": {"HSE06": 2, "r²SCAN": 13}, "largest_force_ev_per_angstrom": 0.031, "relaxed_positions_of_atoms_that_moved_over_0.15_angstrom": {"N40": [5.55, 1.54, 4.42], "N41": [7.02, 4.28, 3.25], "Si81": [6.1, 4.28, 1.65], "Si83": [6.15, 1.53, 6.1], "Si98": [7.71, 5.2, 4.57]}}, {"charge": "+1", "unpaired_electrons": 1, "carriers": "on or beside the defect", "lowest_of_the_charges_tried_at_fermi_levels": "above 0.59 eV and below 1.65 eV", "formation_energy_in_r2scan_ev": 2.47, "correction_included_in_hse06_ev": 0.44, "bonds_of_the_added_W": "N at 1.89, N at 1.90, N at 1.96, N at 1.96, N at 2.28 Å", "atoms_with_most_spin": [{"atom": "W110", "spin": 0.73}], "unpaired_electrons_tried_in_either_method": [1], "starts": {"HSE06": 1, "r²SCAN": 6}, "largest_force_ev_per_angstrom": 0.047, "relaxed_positions_of_atoms_that_moved_over_0.15_angstrom": {"N40": [5.5, 1.54, 4.47], "N41": [7.04, 4.31, 3.2], "N42": [8.25, 0.94, 3.6], "Si83": [6.15, 1.52, 6.12], "W110": [6.91, 2.38, 3.52]}}, {"charge": "0", "unpaired_electrons": 2, "carriers": "on or beside the defect", "lowest_of_the_charges_tried_at_fermi_levels": "above 1.65 eV and below 3.42 eV", "formation_energy_in_r2scan_ev": 3.62, "bonds_of_the_added_W": "N at 1.95, N at 1.99, N at 1.99, N at 2.01, N at 2.28 Å", "atoms_with_most_spin": [{"atom": "W110", "spin": 1.42}, {"atom": "N21", "spin": 0.13, "from_the_added_atom_angstrom": 2.0, "bonds": "Si at 1.69, Si at 1.79, W at 2.01 Å"}], "unpaired_electrons_tried_in_either_method": [0, 2], "starts": {"HSE06": 1, "r²SCAN": 11}, "largest_force_ev_per_angstrom": 0.022, "relaxed_positions_of_atoms_that_moved_over_0.15_angstrom": {"N40": [5.5, 1.54, 4.53], "N41": [7.02, 4.36, 3.16], "N42": [8.25, 0.9, 3.6], "O51": [5.11, 2.3, 7.11], "Si83": [6.15, 1.52, 6.14], "W110": [6.96, 2.41, 3.56]}}, {"charge": "−1", "unpaired_electrons": 1, "carriers": "on or beside the defect", "lowest_of_the_charges_tried_at_fermi_levels": "above 3.42 eV", "formation_energy_in_r2scan_ev": 6.3, "correction_included_in_hse06_ev": 0.04, "bonds_of_the_added_W": "N at 1.94, N at 1.96, N at 2.02, N at 2.05, N at 2.45 Å", "atoms_with_most_spin": [{"atom": "W110", "spin": 0.85}], "other_minima": [{"uncorrected_energy_over_this_in_hse06_ev": 0.16, "unpaired_electrons": 3}], "unpaired_electrons_tried_in_either_method": [1, 3], "starts": {"HSE06": 2, "r²SCAN": 14}, "largest_force_ev_per_angstrom": 0.017, "relaxed_positions_of_atoms_that_moved_over_0.15_angstrom": {"N15": [11.02, 10.56, 2.95], "N16": [7.44, 0.17, 6.29], "N21": [6.37, 2.41, 1.51], "N30": [10.32, 1.3, 5.48], "N40": [5.63, 1.43, 4.49], "N41": [7.07, 4.18, 3.16], "N42": [8.5, 0.85, 3.73], "O51": [5.17, 2.29, 7.07], "O61": [1.46, 10.75, 4.88], "Si74": [8.19, 10.84, 2.32], "Si82": [10.26, 9.1, 3.47], "Si83": [6.23, 1.5, 6.11], "Si88": [8.63, 1.06, 5.41], "W110": [7.06, 2.14, 3.39]}}]}